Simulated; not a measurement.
{"film": "amorphous In–Ga–Zn oxide (In:Ga:Zn = 1:4:1)", "defect": "two H in an oxygen vacancy", "method": "Plane-wave PAW DFT in VASP 6.6.1, with the potentials In_d, Ga_d_GW, Zn, O and H, at 450 eV, in a periodic amorphous cell of about 72 metal atoms, made self-consistent at the one k-point (¼, ¼, ¼). Each run begins with a rough one in PBEsol, which in a charged cell gives a BRMIX warning, as it starts from neutral atoms. Every run is a single point at a structure that r²SCAN relaxed in our DFT code, in a cell that a learned potential had quenched. A defect's structure is a minimum from a search about one site. It needn't be the lowest there, nor its charge the stable one. The cell has one defect for about 100 O, and a uniform background cancels any charge. Its O are matched to the perfect film's by the least movement, which also names any vacant site, and a distance from the defect is from the nearest of that site and its H. r²SCAN and LAK are meta-GGAs, and HSE06 is a screened hybrid. A shift is a core electron's binding energy, as XPS sees it, less its element's mean in the perfect cell. An initial-state shift has no hole, and is that of the depth of r²SCAN's 1s level, for the metals too. A shift with the hole comes from the cost in total energy of taking an electron from one atom's O 1s, In 3d, Ga 2p or Zn 2p shell and out of the cell, while the valence electrons relax, without spin, and the atoms and the other core electrons are held. That cost less the 1s level's depth is set against its mean over eight O, or two atoms of that metal, drawn at random from the perfect cell, and the difference is added to the initial-state shift. A defect's cell is aligned with the perfect one on the levels of the half of the atoms that lie furthest from the defect. The atoms described are any hydroxyl's O, the nearest metal to any H on metal and, where electrons are trapped, the nearby metal or pair of metals whose spheres gain most s electrons in r²SCAN. Beside an H, those must also match the metals that hold the electrons in our DFT code. If that leaves no O or no metal, the most changed one is added, which is that within 4 Å whose 1s level the defect moves most, up or down. In, Ga and Zn count as bonded to O within 2.65, 2.35 and 2.5 Å, and to H within 2.45, 2.2 and 2.25, and H to O within 1.3.", "film's_making": "The film is modelled by 8 cubic, periodic and stoichiometric cells of 174 atoms, with no surface and no hydrogen of their own. A learned potential cooled each from a melt, at 10 K/ps from 1,900 to 700 K, at no pressure. r²SCAN relaxed the cells to zero pressure, though a cube keeps a shear stress of about 1 GPa, and aged them: it put a vacancy (neutral, and +2) or a proton at each O, or a hydride beside each metal atom, relaxed, undid that and relaxed again, and kept any form that was over 0.04 eV lower with no O–O or metal–metal bond. A wider search can still find lower ones. A sputtered or ALD film isn't made so, and its structure may differ.", "known_errors": "An initial-state shift can have the wrong sign beside a defect: in our first 450 or so defects, r²SCAN's hole added 0.4 to 1.0 eV at a hydroxyl, and took 0.3 to 1.0 eV from a metal with trapped electrons, 0.2 ± 0.1 from a hydride's metal and 0.1 ± 0.2 from an O beside a vacancy. Beside a charged defect that was alone, with no free carriers, the shifts would be roughly 0.2 eV higher for each positive charge and lower for each negative one, which can be 100% of them, and that isn't added. The few drawn atoms leave the zero of the shifts with a hole unsure by about 0.04 eV, or 8% of a shift of 0.5 eV. In five defects' cells, a cutoff of 600 eV or four k-points moved r²SCAN's shifts by at most 0.01 eV, or 2% of their mean size. Between gases, such shifts were within about 5% of those of PySCF with all electrons, though each metal had only two or three gases. No larger cell was tried, and no second code has repeated a film.", "lab_check": "Against hydroxyls' measured O 1s shifts in eight crystalline hydroxides and oxyhydroxides, r²SCAN's were 14% (0.16 eV) off on average, mostly too small, which passes our bar of 25%. LAK's and HSE06's were 12% off. In amorphous InGaZnO₄, ZnGa₂O₄ and ZnAl₂O₄, seven separations of O 1s from a metal's line, less the same in that metal's own oxide, were 92% (0.23 eV) off in r²SCAN, which misses that bar, though the sources themselves scatter by 0.1 to 0.3 eV. The shifts of metal–metal bonds in GaSe and InSe had the right sign and were 33% too small, but are too few for a test. No shift at a vacancy or a hydride was checked.", "series": "XPS shifts: pairs of H in oxygen vacancies in amorphous In–Ga–Zn oxide (In:Ga:Zn = 1:4:1)", "cell": {"name": "cell 2, site 164", "atoms_with_no_defect": "In12 Ga48 Zn12 O102", "side_Å": 12.82, "film's_density_g/cm³": 5.53}, "charge": "+2", "hydrogen_is": "one H on metal and a hydroxyl", "metals_about_the_vacant_site_in_the_perfect_film": "Ga3", "atoms_within_4_Å_of_the_defect_or_described_below,_by_their_numbers_in_this_cell,_xyz_in_Å": "the vacant site: -0.21 -0.03 0.70; H 173: 0.00 0.00 0.00; H 174: -0.08 -0.47 3.39; O 154: 0.74 -0.98 3.61; Ga 13: -0.31 -1.49 -0.34; O 79: -0.75 0.99 2.82; Ga 26: 0.94 1.38 2.22; Ga 33: 1.67 -1.66 1.97; Ga 12: 1.75 0.18 5.05; Zn 71: 0.53 1.17 -2.28; O 169: 2.27 0.12 1.59; O 137: 0.26 -2.60 1.14; O 92: 0.06 0.60 5.80; In 1: 0.15 -2.45 5.20; O 167: -1.39 1.30 -2.00; Ga 52: -2.54 0.48 2.41; O 96: -1.35 -2.95 3.88; O 155: 2.17 -0.01 -1.82; O 144: -2.01 -1.94 -0.83; O 84: 0.75 -2.45 -1.53; Ga 57: -2.25 1.98 -0.55; O 124: 2.04 1.77 3.73; In 4: -1.31 1.91 4.97; O 88: -2.76 -1.36 1.95; O 103: -3.16 1.06 0.74; O 83: -2.87 0.63 4.39; Ga 34: 3.17 -0.12 -0.20; O 80: 1.39 2.71 1.12; O 106: -1.27 3.10 0.52; O 109: 1.68 -1.40 6.18; O 105: 2.76 -2.05 0.41; O 147: -1.35 -1.69 -6.35; O 143: 2.53 -2.88 3.10; O 86: 3.43 -0.43 4.24; O 141: 1.20 3.09 -1.82; Ga 56: -3.49 -1.92 0.29; Zn 60: 0.37 3.80 -0.14; In 10: -0.89 -4.08 2.25; In 5: -3.41 -2.62 3.52", "atoms": [{"line": "O 1s of atom 154", "is": "a hydroxyl's O", "neighbours_(and_how_many_O_each_metal_has)": "Ga at 2.01 Å (5 O), Ga at 2.11 Å (6 O), In at 2.25 Å (5 O); H at 0.991 Å", "from_the_defect_Å": 0.99, "in_the_perfect_film": "Ga at 1.89 Å (5 O), Ga at 2.01 Å (6 O), In at 2.22 Å (5 O)", "moved_from_there_Å": 0.19, "initial-state_shift_in_r²SCAN_eV": 0.98, "of_which_the_change_from_the_perfect_film_eV": 1.34, "shift_with_the_hole_eV": {"r²SCAN": 1.36, "LAK": 1.46, "HSE06": 1.37}}, {"line": "Ga 2p of atom 13", "is": "the nearest metal to an H on metal", "neighbours": "O at 1.82, 1.87 and 1.94 Å; H at 1.56 Å; nearest metal Zn at 3.02 Å", "from_the_defect_Å": 1.56, "in_the_perfect_film": "O at 1.82, 1.83, 1.84 and 1.94 Å; nearest metal Ga at 2.96 Å", "moved_from_there_Å": 0.14, "initial-state_shift_in_r²SCAN_eV": 0.1, "of_which_the_change_from_the_perfect_film_eV": -0.14, "shift_with_the_hole_eV": {"r²SCAN": 0.02, "LAK": 0.0, "HSE06": -0.01}}], "other_atoms_within_4_Å": {"columns": "the atom (and its neighbours), its distance from the defect in Å, its initial-state shift in r²SCAN, and the change in that from the perfect film, in eV", "rows": ["O 79 (InGa2) 1.71 0.34 0.54", "Ga 26 (4 O, was 5 O) 2.37 0.37 0.33", "Ga 33 (5 O) 2.55 0.23 0.07", "Ga 12 (6 O) 2.56 -0.23 0.28", "Zn 71 (4 O) 2.61 0.22 0.01", "O 169 (Ga3, was Ga4) 2.64 0.72 0.31", "O 137 (InGa2, was InGa3) 2.64 0.39 -0.11", "O 92 (InGa2) 2.65 -0.46 0.33", "In 1 (5 O) 2.69 0.17 0.15", "O 167 (InGaZn) 2.76 -0.28 0.04", "Ga 52 (4 O) 2.81 0.51 0.36", "O 96 (In3) 2.82 -0.38 -0.06", "O 155 (Ga2Zn) 2.83 0.15 0.04", "O 144 (Ga2Zn) 2.91 0.01 -0.16", "O 84 (Ga3) 2.99 0.04 -0.11", "Ga 57 (4 O) 3.04 -0.25 0.02", "O 124 (Ga4) 3.11 0.44 0.32", "In 4 (5 O) 3.11 0.23 0.61", "O 88 (InGa2) 3.13 0.13 -0.17", "O 103 (Ga2Zn) 3.15 -0.11 -0.08", "O 83 (In2Ga2, was In2Ga) 3.16 0.48 1.01", "Ga 34 (5 O) 3.18 0.20 0.12", "O 80 (Ga2Zn) 3.20 -0.19 0.26", "O 106 (Ga2Zn) 3.31 -0.36 0.00", "O 109 (InGa2) 3.43 -0.13 0.11", "O 105 (Ga4) 3.47 -0.21 0.14", "O 147 (In2Ga2) 3.55 0.12 0.25", "O 143 (InGa2) 3.56 0.51 0.09", "O 86 (InGa2) 3.61 -0.30 0.18", "O 141 (InGaZn2) 3.78 0.61 -0.01", "Ga 56 (4 O) 3.81 0.10 -0.11", "Zn 60 (5 O) 3.82 -0.44 -0.05", "In 10 (5 O) 3.87 0.25 -0.07", "In 5 (6 O) 3.97 -0.11 -0.12"]}, "initial-state_shifts_in_r²SCAN_of_the_cell's_100_O_other_than_a_hydroxyl's": {"mean_change_from_the_perfect_film_of_the_21_within_4_Å_eV": 0.14, "greatest_eV": {"here": 1.28, "at_the_same_sites_in_the_perfect_film": 1.29}, "number_over_+0.8_eV": {"here": 1, "at_the_same_sites_in_the_perfect_film": 1}}, "rough_addition_to_the_shifts_beside_the_defect_if_it_were_alone,_with_no_background_or_free_carriers,_as_a_point_charge_in_the_film's_calculated_static_permittivity_eV": 0.44, "mean_seconds_for_one_hole_on_16_vCPUs,_with_the_last_two_starting_from_r²SCAN's_orbitals": {"the start in PBEsol": 248, "r²SCAN": 364, "LAK": 372, "HSE06": 2482}, "run_times": ["r²SCAN ground state, with core levels and field gradients, in VASP, 2 runs (174 to 175 atoms): 605 to 726 s each on 16 vCPUs (AMD EPYC, Intel Xeon).", "single points with a core hole in r²SCAN, then LAK, then HSE06, in VASP, 2 runs (175 atoms): 3,431 to 3,505 s each on 16 vCPUs (AMD EPYC, Intel Xeon).", "LAK ground state, with core levels and field gradients, in VASP (175 atoms): 809 s on 16 vCPUs (Intel Xeon).", "HSE06 ground state, with core levels and field gradients, in VASP (175 atoms): 3,897 s on 16 vCPUs (AMD EPYC)."]}